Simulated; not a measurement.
{"film": "amorphous SiOCN with 11% H", "gas": "Kr", "method": "Plane-wave PAW DFT in VASP 6.6.1, at Γ, in fixed periodic cells with one neutral molecule or atom of the gas. The learned potential PET-MAD-S 1.6, with D3, proposed the sites and paths, and chose the optimiser's steps. Any structure here was then relaxed on r²SCAN+rVV10's own forces, with a cutoff of 400 eV and VASP's standard PAW datasets for most non-metals. Those settings also gave the vibrations, and leave multiple bonds such as N₂'s about 1% too long. Energies are single points at those structures, with more accurate datasets and a cutoff of 600 eV, in r²SCAN+rVV10, rev-vdW-DF2, PBE0-D3(BJ) and r²SCAN. The last lacks long-range dispersion, and any of them may prefer another site or path than the first's. Spin is assumed to be absent. Energies have no zero-point or thermal term, unless they say so.", "cells": "The film is modelled by 5 periodic cells, with no surface, which were chosen from 12 for a low energy and a wide gap. Each was built from chosen groups, with no dangling bond, by Wooten, Winer and Weaire's bond switching on our own rough springs, at a chosen 2.25 g/cm³, so its chemistry is assumed, and a deposited film has more defects. The learned potential PET-MAD-S 1.6 then relaxed each, with or without a brief anneal, and kept whichever of 40 or more local disturbances lowered it, and r²SCAN+rVV10 relaxed it to zero stress. This case tried 5 of them, with their atoms relaxed again in VASP.", "check_against_measurements": "This case has no verdict of its own. r²SCAN+rVV10's medians, with zero-point energy, were compared with measurements by marks that were set beforehand. Plain, melt-quenched amorphous SiO₂ passes, against silica glass. For He, Ne, H₂, O₂, Ar and N₂ the barriers to diffusion are off by 0.11 eV (14%) on average, and the permeabilities, at 200 to 1,000 °C, by a factor of 5. With Kr too, the permeabilities' activation energies are off by 0.16 eV (19%). Ar's barriers are too high, and O₂'s and N₂'s too low. SiO₂ of ordinary density that was built by bond switching is too open: its permeabilities are about 30 times too high, and their activation energies just miss their mark of 25%. A looser set of four barriers to diffusion, whose real films may differ from these cells, is off by 44%, and misses its mark of 35%. He's in amorphous ZrSiO₄ is within 1%, and water's is too low by under 10% in SiO₂ and by about a quarter in porous SiCOH, but H₂'s in hydrogenated carbon is six times too high. Against membranes that probably have pores or defects, with no mark, the activation energies of He and H₂ in SiC:H are six to eight times too high, and in the most methylated SiCOH, He's is about 20% too high and CO₂'s a third of the measured one. So a deposited film may pass a gas far more easily than these cells do.", "known_errors": "These are of the barrier to permeation in r²SCAN+rVV10, with percentages of the values' mean size. A case's cells scatter by 0.42 eV (37%) on average, as a standard deviation, so a median of five is itself rough. In cells of 22 films, nearly all of light elements, eight k-points or single points in a second code (our DFT code) each moved it by under 0.01 eV (under 1%) on average. Relaxing at the final settings moved it by 0.02 eV (1%), mostly through one cell that fell by a fifth. In the learned potential, eight copies of the cell with one molecule lowered it by 0.04 eV (3%) on average, and by up to 0.12 eV, in the 20 that converged. A harder search from another seed gave the same value, to 0.03 eV, in 24 of 28 cells, a lower one in two, a higher one in one, and no path in one. ", "film_alone": {"atoms_in_a_cell": {"Si": 40, "O": 40, "N": 18, "C": 10, "H": 14}, "density_g_per_cm3": 2.34, "median_gap_at_Γ_eV": {"r²SCAN+rVV10": 4.68, "rev-vdW-DF2": 4.05, "PBE0-D3(BJ)": 6.46, "r²SCAN": 4.78}}, "definitions": "A cell's path is the lowest that was found on which the gas can go on without end, in any one direction, through the periodic film. A window is a narrow place between two voids, and a top is a maximum of the energy along a path. The barrier to permeation is the highest top's energy minus the free gas's, and is negative where the whole path lies below that. The barrier to diffusion is that top's energy minus the cell's lowest site's, for a gas that has come to equilibrium among the sites. The gas has to stay whole, with no new covalent bond, though it may bind to a metal's ion, and H₂O, NH₃, HF and H₂ to any cation. Nothing here includes pinholes, cracks, grain boundaries, pores wider than a cell or transport after a reaction, any of which can carry far more in a real film. The potential searched the windows, dropping any hop in which the gas reacts, and it alone shows that a path joins up. DFT converged those of its tops that could be the highest, and their rivals, and then relaxed to both sides of the highest. A ring is a loop of the film's bonds at that top. The gas is followed in straight lines from the top to the minima on both sides, and may cross the smallest ring well before or after the top, which counts only if that ring is still whole. A larger ring is also named if one was found around the gas at the top. A top's lowest vibration is taken for the one along the path, and is left out. The gas's vibrations are harmonic, with the film held. One whose force constant is negative or under 0.05 eV/Å² is listed as soft, and is raised to that wherever it's used. The film's strain energy is that of its atoms as they stand, with the gas taken away, minus the relaxed film's. Two of the film's atoms count as bonded up to 0.33 Å beyond their covalent radii's sum, but not a metal to a metal, Si or Ge, nor two cations that only share an edge. A bond is listed as broken or made only if their distance also changes by more than 0.5 Å.", "cells_with_a_value": 5, "median_barrier_to_permeation_eV": {"r²SCAN+rVV10": 1.52, "rev-vdW-DF2": 1.65, "PBE0-D3(BJ)": 1.41, "r²SCAN": 1.8}, "methods_with_dispersion_agree_on_that": {"on_the_sign": true, "spread_eV": 0.24, "as_a_percent_of_r²SCAN+rVV10's": 16}, "median_barrier_to_diffusion_eV": {"r²SCAN+rVV10": 1.86, "rev-vdW-DF2": 1.97, "PBE0-D3(BJ)": 1.76, "r²SCAN": 1.87}, "r²SCAN+rVV10's_medians_with_the_gas's_zero-point_energy_eV": {"permeation": 1.54, "diffusion": 1.87}, "rough_permeability": {"about": "By transition-state theory at each cell's highest top alone: (kT/h) × (q_top/q_gas) × exp(−E/kT) × L²/(3V) ÷ RT. E is the barrier to permeation with no zero-point energy, L the path's repeat and V the cell's volume. q_top is the partition function of the gas's vibrations there, less the lowest, and q_gas the free ideal gas's in a unit volume, both from the bottoms of their wells. Every method takes r²SCAN+rVV10's vibrations. For a dilute gas, the flux through a film is this times the difference in pressure, divided by the thickness. It leaves out other paths and tops, tunnelling, the film's own motion and any change in the film on heating. It's therefore uncertain by a power of ten at best, and by many where the barrier is high, the film is cold or the cells differ. At 25 °C the median cell's lowest site would be half full at about 1e4 Pa, above which the gas isn't dilute and this may not hold.", "median_log10_of_mol_per_m_s_Pa": {"25 °C": {"r²SCAN+rVV10": -40.5, "rev-vdW-DF2": -42.6, "PBE0-D3(BJ)": -38.5, "r²SCAN": -45.2}, "200 °C": {"r²SCAN+rVV10": -30.8, "rev-vdW-DF2": -32.2, "PBE0-D3(BJ)": -29.6, "r²SCAN": -33.8}, "400 °C": {"r²SCAN+rVV10": -25.9, "rev-vdW-DF2": -26.9, "PBE0-D3(BJ)": -25.1, "r²SCAN": -28.0}}, "r²SCAN+rVV10's_in_each_cell": {"25 °C": [-28.6, -40.5, -43.8, -23.7, -73.1], "200 °C": [-23.4, -30.8, -32.9, -20.2, -51.4], "400 °C": [-20.7, -25.9, -27.4, -18.4, -40.5]}}, "by_cell": {"cell 1": {"search": "The potential tried 71 windows and relaxed 8 hops among 9 sites, in 5,953 force calls. The path repeats after 11.7 Å. DFT was run at 1 of its 4 tops, and at 0 of rival paths.", "highest_top": {"energy_above_the_free_gas_eV": {"r²SCAN+rVV10": 0.83, "rev-vdW-DF2": 0.91, "PBE0-D3(BJ)": 0.8, "r²SCAN": 1.11}, "r²SCAN+rVV10": {"it_is": "a converged saddle", "zero-point_energy_above_the_free_gas's_eV": 0.02, "gas's_wavenumbers_per_cm": [130, 140], "nearest_contacts_Å": "Kr···H 2.40, Kr···O 2.71, Kr···O 2.87, Kr···H 2.95, Kr···O 3.00, Kr···C 3.05", "gas's_Bader_charge": 0.01, "from_its_centre_to_the_untouched_film's_nearest_atom_Å": 2.12, "film's_largest_move_Å": "H 0.32", "film's_strain_energy_eV": 0.27, "film's_bonds_changed": "none", "film's_atoms_within_4_Å_of_that_centre": "H -1.58 -1.00 -1.51; O 0.84 -1.21 2.28; O 1.40 2.09 -1.38; H -0.31 -2.08 -2.08; O -1.18 2.59 -0.94; C -1.38 -2.03 -1.81; Si 0.36 3.06 -0.59; N 0.86 2.87 1.05; O -0.50 -3.04 0.91; Si -1.65 -3.05 -0.25; Si 0.14 -2.70 2.37; H -1.33 1.78 2.84; H 0.95 0.08 -3.58; Si 2.08 -0.54 3.06; O -2.90 -2.34 0.60; H 0.29 3.40 1.71; Si 2.37 2.48 1.82; N 2.83 0.95 2.59"}}, "barrier_to_diffusion_eV": {"r²SCAN+rVV10": 1.11, "rev-vdW-DF2": 1.14, "PBE0-D3(BJ)": 1.07, "r²SCAN": 1.11}, "the_step_across_that_top_in_r²SCAN+rVV10": {"gas's_move_Å": 4.9, "film's_largest_move_Å": 0.1, "smallest_ring_found_that_the_gas_passes_through": "Si₈CN₂O₅", "top_above_the_minima_on_its_two_sides,_at_the_relaxations'_settings_eV": [0.95, 1.0]}}, "cell 2": {"search": "The potential tried 72 windows and relaxed 15 hops among 17 sites, in 10,538 force calls. The path repeats after 11.8 Å. DFT was run at 1 of its 4 tops, and at 1 of rival paths.", "highest_top": {"energy_above_the_free_gas_eV": {"r²SCAN+rVV10": 1.52, "rev-vdW-DF2": 1.65, "PBE0-D3(BJ)": 1.41, "r²SCAN": 1.8}, "r²SCAN+rVV10": {"it_is": "a converged saddle", "zero-point_energy_above_the_free_gas's_eV": 0.02, "gas's_wavenumbers_per_cm": [120, 170], "nearest_contacts_Å": "Kr···H 2.42, Kr···H 2.48, Kr···H 2.51, Kr···N 2.73, Kr···H 2.75, Kr···N 2.82", "gas's_Bader_charge": 0.0, "from_its_centre_to_the_untouched_film's_nearest_atom_Å": 1.64, "film's_largest_move_Å": "H 0.93", "film's_strain_energy_eV": 0.59, "film's_bonds_changed": "none", "film's_atoms_within_4_Å_of_that_centre": "H 0.35 1.92 -1.43; H 1.40 -1.17 -1.67; H -2.17 -1.06 0.67; N 1.21 1.59 -1.86; H 0.95 1.31 2.22; N 0.18 0.84 2.68; N -2.07 -1.99 0.25; O -0.64 -1.80 2.40; H 1.17 -2.95 0.34; Si 0.37 -0.81 3.15; C 1.21 -1.97 -2.39; Si -1.08 -2.92 1.32; N -1.93 -1.20 -2.61; H 1.10 -2.90 -1.82; O 1.93 3.03 0.15; Si -2.71 -2.10 -1.32; Si -0.32 -1.51 -3.34; O 1.89 -1.33 2.90; Si 2.50 2.54 -1.30; C 0.50 -3.73 0.72; Si 1.02 1.31 -3.51"}}, "barrier_to_diffusion_eV": {"r²SCAN+rVV10": 1.86, "rev-vdW-DF2": 1.97, "PBE0-D3(BJ)": 1.76, "r²SCAN": 1.87}, "the_step_across_that_top_in_r²SCAN+rVV10": {"gas's_move_Å": 5.3, "film's_largest_move_Å": 0.2, "smallest_ring_found_that_the_gas_passes_through": "Si₉N₆O₃", "top_above_the_minima_on_its_two_sides,_at_the_relaxations'_settings_eV": [1.88, 1.25]}}, "cell 3": {"search": "The potential tried 71 windows and relaxed 6 hops among 9 sites, in 7,346 force calls. The path repeats after 11.6 Å. DFT was run at 1 of its 3 tops, and at 0 of rival paths.", "highest_top": {"energy_above_the_free_gas_eV": {"r²SCAN+rVV10": 1.72, "rev-vdW-DF2": 1.83, "PBE0-D3(BJ)": 1.59, "r²SCAN": 2.03}, "r²SCAN+rVV10": {"it_is": "a converged saddle", "zero-point_energy_above_the_free_gas's_eV": 0.02, "gas's_wavenumbers_per_cm": [120, 190], "nearest_contacts_Å": "Kr···H 2.44, Kr···H 2.76, Kr···O 2.78, Kr···N 2.83, Kr···Si 2.84, Kr···C 2.86", "gas's_Bader_charge": 0.02, "from_its_centre_to_the_untouched_film's_nearest_atom_Å": 1.82, "film's_largest_move_Å": "H 1.48", "film's_strain_energy_eV": 0.75, "film's_bonds_changed": "none", "film's_atoms_within_4_Å_of_that_centre": "H 0.63 -0.90 -2.18; H 0.41 0.77 -2.62; O -0.91 1.24 2.31; N -2.79 -0.33 0.34; Si -2.21 0.44 1.72; C 1.14 -0.05 -2.63; H 0.43 -0.76 2.76; Si 2.58 -0.74 1.37; N 2.98 0.45 0.14; Si 2.55 0.59 -1.61; O 2.20 -2.11 0.48; H -3.12 0.30 -0.39; C 1.46 -0.44 2.96; O -2.17 -2.36 -1.27; O 2.09 2.15 -1.71; Si -3.12 -1.94 -0.04; O 1.27 -2.99 -2.00; O -2.99 1.84 1.51; O -2.44 -0.68 2.89"}}, "barrier_to_diffusion_eV": {"r²SCAN+rVV10": 2.07, "rev-vdW-DF2": 2.17, "PBE0-D3(BJ)": 1.95, "r²SCAN": 2.12}, "the_step_across_that_top_in_r²SCAN+rVV10": {"gas's_move_Å": 8.5, "film's_largest_move_Å": 0.4, "smallest_ring_found_that_the_gas_passes_through": "Si₈C₂NO₅", "larger_ring_found_around_the_gas_at_the_top": "Si₉C₂N₄O₃", "top_above_the_minima_on_its_two_sides,_at_the_relaxations'_settings_eV": [1.61, 2.1]}}, "cell 4": {"search": "The potential tried 72 windows and relaxed 13 hops among 17 sites, in 8,798 force calls. The path repeats after 11.8 Å. DFT was run at 1 of its 3 tops, and at 0 of rival paths.", "highest_top": {"energy_above_the_free_gas_eV": {"r²SCAN+rVV10": 0.54, "rev-vdW-DF2": 0.71, "PBE0-D3(BJ)": 0.51, "r²SCAN": 0.81}, "r²SCAN+rVV10": {"it_is": "a converged saddle", "zero-point_energy_above_the_free_gas's_eV": 0.02, "gas's_wavenumbers_per_cm": [110, 140], "nearest_contacts_Å": "Kr···H 2.47, Kr···O 2.80, Kr···O 2.86, Kr···O 3.07, Kr···Si 3.13, Kr···C 3.14", "gas's_Bader_charge": 0.02, "from_its_centre_to_the_untouched_film's_nearest_atom_Å": 2.29, "film's_largest_move_Å": "O 0.27", "film's_strain_energy_eV": 0.19, "film's_bonds_changed": "none", "film's_atoms_within_4_Å_of_that_centre": "H 2.38 0.52 0.42; O -1.39 -2.38 -0.46; O -1.50 2.42 0.33; O 0.98 2.91 -0.08; Si -0.48 2.98 -0.81; C 3.01 -0.26 0.85; O -0.34 2.26 -2.31; H 2.71 -0.39 1.90; O -2.76 -1.30 1.36; Si -0.13 -3.36 -0.18; N 1.61 -2.97 0.05; Si -2.91 -1.86 -0.19; Si 3.05 -1.88 0.00; O -3.46 -0.78 -1.28"}}, "barrier_to_diffusion_eV": {"r²SCAN+rVV10": 0.86, "rev-vdW-DF2": 1.02, "PBE0-D3(BJ)": 0.85, "r²SCAN": 0.91}, "the_step_across_that_top_in_r²SCAN+rVV10": {"gas's_move_Å": 8.0, "film's_largest_move_Å": 0.1, "smallest_ring_found_that_the_gas_passes_through": "Si₁₁C₂N₂O₇", "top_above_the_minima_on_its_two_sides,_at_the_relaxations'_settings_eV": [0.85, 0.84]}}, "cell 5": {"search": "The potential tried 71 windows and relaxed 5 hops among 19 sites, in 7,117 force calls. The path repeats after 11.4 Å. DFT was run at 1 of its 2 tops, and at 1 of rival paths.", "highest_top": {"energy_above_the_free_gas_eV": {"r²SCAN+rVV10": 3.44, "rev-vdW-DF2": 3.5, "PBE0-D3(BJ)": 3.4, "r²SCAN": 3.76}, "r²SCAN+rVV10": {"it_is": "a converged saddle", "zero-point_energy_above_the_free_gas's_eV": 0.02, "gas's_wavenumbers_per_cm": [140, 230], "nearest_contacts_Å": "Kr···O 2.57, Kr···O 2.65, Kr···O 2.65, Kr···O 2.66, Kr···Si 2.88, Kr···O 2.95", "gas's_Bader_charge": 0.02, "from_its_centre_to_the_untouched_film's_nearest_atom_Å": 1.83, "film's_largest_move_Å": "H 1.50", "film's_strain_energy_eV": 1.8, "film's_bonds_changed": "none", "film's_atoms_within_4_Å_of_that_centre": "O 1.33 -2.20 0.08; O -1.31 -2.01 1.13; O 1.06 2.40 -0.36; O -1.80 1.72 -0.91; Si -0.48 2.70 -0.88; O 2.91 0.32 0.37; Si 0.00 -2.88 0.75; Si 2.56 1.84 -0.20; Si -2.65 -1.18 1.49; N -3.33 -0.20 0.25; Si -3.12 1.49 0.04; O -2.40 -0.23 2.79; O -0.97 3.62 0.37; O -0.11 2.61 2.77; Si 2.71 -2.71 -0.59; O -0.43 -3.83 -0.50; Si -1.41 3.22 1.88"}}, "barrier_to_diffusion_eV": {"r²SCAN+rVV10": 3.79, "rev-vdW-DF2": 3.86, "PBE0-D3(BJ)": 3.77, "r²SCAN": 3.87}, "the_step_across_that_top_in_r²SCAN+rVV10": {"gas's_move_Å": 8.2, "film's_largest_move_Å": 0.1, "smallest_ring_found_that_the_gas_passes_through": "Si₇N₂O₅", "top_above_the_minima_on_its_two_sides,_at_the_relaxations'_settings_eV": [3.8, 3.8]}}}, "run_times": ["r²SCAN+rVV10 relaxation and vibrations of the free gas, in VASP (1 atoms): 47 s on 16 vCPUs (AMD EPYC).", "single points in r²SCAN+rVV10, then rev-vdW-DF2, then r²SCAN, then PBE0-D3(BJ), in VASP, 16 runs (1 to 123 atoms): 177 to 1,905 s each on 16 vCPUs (AMD EPYC, Intel Xeon).", "r²SCAN+rVV10 relaxation of the film alone, in VASP, 8 runs (122 atoms): 182 to 615 s each on 16 vCPUs (AMD EPYC, Intel Xeon).", "the search for sites and paths with the learned potential PET-MAD-S 1.6, 5 runs (123 atoms): 1,323 to 2,208 s each on 16 vCPUs (AMD EPYC, Intel Xeon).", "r²SCAN+rVV10 relaxation of the gas at a site, in VASP, 16 runs (123 atoms): 143 to 798 s each on 16 vCPUs (AMD EPYC, Intel Xeon).", "r²SCAN+rVV10 search for the saddle at a top, in VASP, 7 runs (123 atoms): 358 to 620 s each on 16 vCPUs (AMD EPYC, Intel Xeon).", "r²SCAN+rVV10 relaxations from both sides of the highest top, in VASP, 5 runs (123 atoms): 1,180 to 2,016 s each on 16 vCPUs (AMD EPYC, Intel Xeon).", "single points in r²SCAN+rVV10, in VASP, 10 runs (122 atoms): 194 to 459 s each on 16 vCPUs (AMD EPYC, Intel Xeon).", "r²SCAN+rVV10 vibrations of the gas in the held film, in VASP, 10 runs (123 atoms): 397 to 701 s each on 16 vCPUs (AMD EPYC, Intel Xeon)."]}